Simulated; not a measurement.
{"formula": "C18H15F3O2S2", "space_group": "P-1", "property": "relaxed structure and formation energy", "method": {"name": "r²SCAN+rVV10", "program": "dft", "known_error": "On molecular and organic crystals with hydrogen in our tests, none with a Hubbard U, it put 14 formation energies 0.1 eV per atom below their measured enthalpies, and made volumes 5% too small, on average. Its competing phases and elements may have used any of our builds. Put on one zero, their energies agreed within 0.13 meV per atom in nine of ten, but about one magnetic run in fifty ended in another state."}, "notes": ["The hull is built from a list of measured and predicted phases of these elements, in the same method. Most of those were relaxed by a learned potential and then loosely by DFT, which in a few left the potential's cell as it was.", "The formation energy leaves out zero-point energy, which matters with so much hydrogen.", "The cohesive energy is relative to free atoms, and not to free molecules.", "An organic compound can lie far above the hull and still keep, since its bonds change only over high barriers.", "The groups are judged by their atoms' distances, and leave out bonds to metals.", "A label such as C1 counts that element's sites, in the structure's order.", "The formation energy is relative to graphite, H₂ molecules, O₂ molecules, orthorhombic S₈ and F₂ molecules.", "Our list of phases has no other structure of this formula, so none was compared.", "In a crystal of molecules, the gap in r²SCAN+rVV10 was typically 35 to 45% narrower than by G₀W₀ in our tests."], "values": {"formation_energy_eV_per_atom": -0.284, "energy_above_hull_meV_per_atom": 206, "cohesive_energy_eV_per_atom": 4.99, "band_gap_eV": 2.49, "gap_is_direct": false, "least_direct_gap_eV": 2.52, "density_g_per_cm3": 1.57, "volume_Å3_per_atom": 10.14, "magnetic_order": "none", "covalent_groups_of_non_metals_per_formula_unit": {"C18H15F3O2S2": 1}, "dimensions_of_bonding": 0, "is_polar": false, "nearest_neighbours_Å": {"H–O": 1.01, "C–H": 1.08, "C–O": 1.25, "C–F": 1.35, "C–C": 1.38, "C–S": 1.75}, "neighbours": {"C1": "3 F (2 at 1.35 and 1 at 1.36 Å) and 1 C at 1.50 Å", "C2, C5, C6, C7, C14, C16, C17 and C18": "1 H at 1.08 Å and 2 C at 1.38 to 1.40 Å (C–C–C 120 to 121°)", "C3, C9, C11 and C13": "3 C at 1.39 to 1.50 Å", "C4 and C8": "3 H at 1.09 Å and 1 S at 1.80 Å", "C10": "1 O at 1.25 Å, 1 C at 1.44 Å (O–C–C 124°) and 1 S at 1.76 Å", "C12": "1 O at 1.33 Å and 2 C at 1.39 and 1.47 Å", "C15": "2 C at 1.40 Å (119° apart) and 1 S at 1.75 Å", "H1, H2, H3, H4, H5, H6, H7, H8, H9, H11, H12, H13, H14 and H15": "1 C at 1.08 to 1.09 Å", "H10": "1 O at 1.01 Å, facing 1 O at 1.53 Å (O–H···O 153°)", "O1": "1 C at 1.25 Å", "O2": "1 H at 1.01 Å and 1 C at 1.33 Å", "S1 and S2": "2 C at 1.75 to 1.80 Å (100 to 103° apart)", "F1, F2 and F3": "1 C at 1.35 to 1.36 Å"}, "lowest_mixture_of_other_formulas": [{"formula": "C", "share_of_atoms": 0.4}, {"formula": "CH4", "space_group": "I-43m", "share_of_atoms": 0.25, "formation_energy_eV_per_atom": -0.258, "structure_is_from": "the Materials Project"}, {"formula": "(H3O)(HF)F", "space_group": "P2_1/c", "share_of_atoms": 0.175, "formation_energy_eV_per_atom": -1.46, "structure_is_from": "the Materials Project"}, {"formula": "(H3O)F", "space_group": "Pnma", "share_of_atoms": 0.125, "formation_energy_eV_per_atom": -1.363, "structure_is_from": "the Materials Project"}, {"formula": "S", "share_of_atoms": 0.05}], "energy_above_that_mixture_meV_per_atom": 206}, "structure": {"cell": {"a": 7.251, "b": 9.967, "c": 12.319, "alpha": 103.74, "beta": 107.89, "gamma": 94.78}, "sites": [["C", "2i", 0.1015, 0.3263, 0.36], ["C", "2i", 0.089, 0.4792, 0.665], ["C", "2i", 0.086, 0.6229, 0.6912], ["C", "2i", 0.1932, 0.9566, 0.1247], ["C", "2i", 0.2364, 0.9836, 0.5294], ["C", "2i", 0.2547, 0.4278, 0.7184], ["C", "2i", 0.242, 0.9434, 0.4151], ["C", "2i", 0.2264, 0.4062, 0.0089], ["C", "2i", 0.2556, 0.7172, 0.7691], ["C", "2i", 0.2583, 0.9416, 0.9155], ["C", "2i", 0.2681, 0.872, 0.8009], ["C", "2i", 0.2919, 0.9538, 0.728], ["C", "2i", 0.3048, 0.9044, 0.6088], ["C", "2i", 0.3224, 0.8258, 0.3794], ["C", "2i", 0.4215, 0.5205, 0.8008], ["C", "2i", 0.3857, 0.786, 0.5722], ["C", "2i", 0.4212, 0.6645, 0.8236], ["C", "2i", 0.396, 0.7485, 0.4585], ["H", "2i", 0.0411, 0.5936, 0.3959], ["H", "2i", 0.1349, 1.044, 0.0955], ["H", "2i", 0.1157, 0.4506, -0.0477], ["H", "2i", 0.09, 0.9033, 0.1552], ["H", "2i", 0.1768, 0.0763, 0.5578], ["H", "2i", 0.1871, 1.0062, 0.3554], ["H", "2i", 0.1548, 0.3317, 0.0415], ["H", "2i", 0.2532, 0.3156, 0.6988], ["H", "2i", 0.3131, 0.3554, 0.958], ["H", "2i", 0.2948, 0.1138, 0.8457], ["H", "2i", 0.3342, -0.0054, 0.1958], ["H", "2i", 0.331, 0.7948, 0.2908], ["H", "2i", 0.445, 0.7253, 0.6328], ["H", "2i", 0.4622, 0.6585, 0.4315], ["H", "2i", 0.4506, 0.2609, 0.1154], ["O", "2i", 0.2717, 0.0711, 0.9531], ["O", "2i", 0.3027, 0.092, 0.7629], ["S", "2i", 0.2177, 0.8304, 0.001], ["S", "2i", 0.3809, 0.5529, 0.1279], ["F", "2i", 0.089, 0.245, 0.432], ["F", "2i", 0.1595, 0.2476, 0.2743], ["F", "2i", 0.2517, 0.4321, 0.4246]], "relaxed_in": "r²SCAN+rVV10", "before_relaxation": {"source": "a measured one from the Crystallography Open Database", "space_group": "P-1", "cell": {"a": 7.621, "b": 9.961, "c": 12.646, "alpha": 102.59, "beta": 106.1, "gamma": 96.22}, "sites": [["C", "2i", 0.0836, 0.3242, 0.3445], ["C", "2i", 0.0865, 0.4792, 0.6782], ["C", "2i", 0.0893, 0.6239, 0.7043], ["C", "2i", 0.2006, 0.9493, 0.1235], ["C", "2i", 0.237, 0.9697, 0.5397], ["C", "2i", 0.2392, 0.4254, 0.7249], ["C", "2i", 0.2443, 0.9267, 0.43], ["C", "2i", 0.2488, 0.4256, 0.0408], ["C", "2i", 0.2524, 0.7141, 0.7762], ["C", "2i", 0.2598, 0.9387, 0.9188], ["C", "2i", 0.2716, 0.8708, 0.8076], ["C", "2i", 0.2994, 0.9514, 0.737], ["C", "2i", 0.3142, 0.9019, 0.6218], ["C", "2i", 0.3329, 0.8164, 0.4012], ["C", "2i", 0.3995, 0.5127, 0.7993], ["C", "2i", 0.404, 0.7906, 0.5913], ["C", "2i", 0.4048, 0.658, 0.8239], ["C", "2i", 0.4129, 0.7508, 0.4819], ["H", "2i", 0.0204, 0.5811, 0.3714], ["H", "2i", 0.1022, 0.9996, 0.1004], ["H", "2i", 0.1428, 0.4608, 0.0034], ["H", "2i", 0.1758, 0.9006, 0.1769], ["H", "2i", 0.1796, 0.0451, 0.559], ["H", "2i", 0.1899, 0.9717, 0.3755], ["H", "2i", 0.2115, 0.3607, 0.0799], ["H", "2i", 0.2349, 0.3292, 0.7062], ["H", "2i", 0.3012, 0.3791, 0.9852], ["H", "2i", 0.3047, 0.1155, 0.8317], ["H", "2i", 0.3161, 0.0139, 0.1587], ["H", "2i", 0.3379, 0.787, 0.3272], ["H", "2i", 0.4572, 0.7439, 0.6448], ["H", "2i", 0.4744, 0.6781, 0.4625], ["H", "2i", 0.4874, 0.2823, 0.127], ["O", "2i", 0.2768, 0.0673, 0.9549], ["O", "2i", 0.3139, 0.091, 0.7675], ["S", "2i", 0.2149, 0.8257, 0.0009], ["S", "2i", 0.4175, 0.5669, 0.1407], ["F", "2i", 0.0715, 0.2515, 0.4192], ["F", "2i", 0.1297, 0.2347, 0.2678], ["F", "2i", 0.2285, 0.4229, 0.3975]]}}, "measured": ["Measured at an unlisted temperature: a = 7.621 Å, b = 9.961 Å, c = 12.646 Å, α = 102.59°, β = 106.10° and γ = 96.22° (Liu et al., Organic letters, 2013; COD 1513242). The relaxed volume is 8.4% smaller. In the measured cell, the relaxed fractional coordinates put the farthest atom 0.64 Å from its measured place. One C atom's 3 nearest F in the measured crystal lie at a mean of 1.32 Å, and in the relaxed one the same atoms lie at a mean of 1.35 Å. Either the calculation or the measurement may be at fault, since published coordinates are often much less sure than the cell."], "notes_on_the_results": {"notes": ["DFT reaches this structure both by itself and after a learned potential has taken the relaxation's first steps. No distortion of lower symmetry was looked for, except any that an order of spins or orbitals brings, so the crystal may be unstable against one.", "Its volume ends 8% smaller than in the measured structure from which it began. The calculation leaves out thermal and zero-point expansion.", "The strongest bonds, judged by their lengths, form separate C₁₈H₁₅O₂S₂F₃ groups, and the shortest contact between those is H–H at 2.29 Å. Between atoms other than H it is C–F at 3.12 Å.", "No moments survive from a start with parallel spins.", "The band gap is indirect, from the zone-boundary point k = (0, 0.5, −0.5) to the zone-boundary point k = (0.5, 0, 0). The least direct gap lies at the zone-boundary point k = (0.5, 0, 0). Here k is in the reciprocal axes of the conventional cell."]}, "run_times": {"relaxation_and_ground_state": ["The learned potential PET-MAD, first guess at the structure, which DFT may not use (80 atoms): 54 s on 4 vCPUs (AMD EPYC).", "r²SCAN+rVV10 single point, 2 runs (80 atoms, 12 k-points, spin-polarised): 23 to 26 s each on 16 vCPUs (Intel Xeon).", "r²SCAN+rVV10 relaxation, 5 runs (80 atoms): from 13 s (12 k-points, 2 steps) to 74 s (12 k-points, 16 steps) on 16 vCPUs (Intel Xeon), summing to 3.1 min.", "r²SCAN+rVV10 single point with band energies, 3 runs (80 atoms, 18 k-points): from 18 s (bands at 15 k-points) to 1.9 min (bands at 84 k-points) on 16 vCPUs (Intel Xeon), summing to 2.5 min.", "Together these used 1.8 vCPU-hours."]}}